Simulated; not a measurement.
{"formula": "HfMnGa2", "space_group": "P4/mmm", "property": "orbital make-up of the electronic states", "method": {"name": "r²SCAN, with Löwdin's projections of the states", "program": "our DFT code", "known_error": "In our tests on 61 crystals, our DFT code and VASP agreed within 0.05 eV on a centre and 1 point on a share nine times in ten, but another choice of orbitals often changes a share by 10 to 60% of itself, and typically moves a centre by 0.1 eV, or by 0.3 for an early metal's d and 0.7 for a metal's p."}, "notes": ["Our DFT code projects the states on free atoms' orbitals, made orthogonal by Löwdin's method, and our own script averages over energy, so counts and shares are approximate.", "A shell's centre is the mean energy of the middle 80% of its filled states, over all its element's atoms, and its marks are the means around their 10% and 90% points. Its count includes its share of the bonds, so a formally empty shell has one too.", "Energies are from the Fermi level, and states are counted down to −12 eV, or −17 for Hf 5d, Ga 4s and Ga 4p. A shell may have gaps between its marks, so its centre is a mean and needn't be a level. Weight in a distant band can pull a mark far out, and the centre too.", "Densities of states are of both spins, and are converged to about 5%, except beside narrow peaks and in dips. Those at the Fermi level are averaged over about 0.1 eV, so beside a steep edge they take in its tail.", "The rest of the states lies in shells that aren't named, such as most elements' outer s, or in no orbital, as between the atoms. Most metals' empty p shells aren't projected on, so their neighbours' counts and shares take in part of that weight.", "These states are calculated without spin–orbit coupling, which would split Hf 5d.", "The remaining notes are on the crystal's structure and ground state.", "r²SCAN can give a metal moments that are too large, or that the real one lacks, and can choose the wrong order."], "caution": "The crystal's structure or ground state is in some doubt; see the notes after the results.", "values": {"filled_shells": {"Hf 5d": {"electrons_per_atom": 3.4, "centre_eV": -2.43, "lower_mark_eV": -6.5, "upper_mark_eV": -0.5}, "Mn 3d": {"electrons_per_atom": 5.6, "centre_eV": -2.83, "lower_mark_eV": -4.2, "upper_mark_eV": -0.8}, "Ga 4s": {"electrons_per_atom": 1.1, "centre_eV": -6.99, "lower_mark_eV": -9.7, "upper_mark_eV": -2.9}, "Ga 4p": {"electrons_per_atom": 2.3, "centre_eV": -3.49, "lower_mark_eV": -7.8, "upper_mark_eV": -1.0}}, "states_at_the_fermi_level_per_eV_per_atom": 0.36, "mean_states_per_eV_per_atom_in_ranges_from_the_fermi_level": {"−1.5 to 0 eV": 0.55, "−0.3 to 0 eV": 0.36, "0 to 0.3 eV": 0.43, "0 to 1.5 eV": 0.48}, "shares_at_the_fermi_level_percent": {"Mn 3d": 40, "Hf 5d": 34, "Ga 4p": 16, "Ga 4s": 3, "the rest": 6}, "states_at_the_fermi_level_per_eV_per_atom_of_its_element": {"Hf 5d": 0.49, "Mn 3d": 0.58, "Ga 4s": 0.024, "Ga 4p": 0.12}}, "structure": {"cell": {"a": 4.085, "c": 3.931}, "sites": [["Hf", "1a", 0, 0, 0], ["Mn", "1c", 0.5, 0.5, 0], ["Ga", "2e", 0, 0.5, 0.5]], "relaxed_in": "r²SCAN", "starting_structure": "a calculated one from the Alexandria database"}, "ground_state": {"method": "r²SCAN", "program": "our DFT code", "energy_above_hull_meV_per_atom": 51, "magnetic_order": "antiferromagnetic"}, "notes_on_the_results": {"notes": ["Within 1.5 eV of the Fermi level the density of states, per eV and atom and averaged over about 0.1 eV, is highest (0.71) at −0.50 eV. Within 1.5 eV of the Fermi level it is lowest (0.34) at −0.10 eV.", "The remaining notes are on the crystal's structure and ground state.", "Another structure of this formula, one from the Materials Project in space group Pnma, lies 51 meV per atom below the crystal.", "In its magnetic order, a distortion strains the crystal by up to 0.3%, which is averaged out in the structure that is given."]}, "run_times": {"this_property": ["Our DFT code, r²SCAN single point with density of states (8 atoms, 324 k-points, 2,304-point k-mesh for the density of states, spin-polarised): 95 s on 16 vCPUs (Intel Xeon)."]}}